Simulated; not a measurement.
{"formula": "KTlB2Cl8", "space_group": "R-3", "property": "orbital make-up of the electronic states", "method": {"name": "r²SCAN+rVV10, with Löwdin's projections of the states", "program": "our DFT code", "known_error": "In our tests on 61 crystals, our DFT code and VASP agreed within 0.05 eV on a centre and 1 point on a share nine times in ten, but another choice of orbitals often changes a share by 10 to 60% of itself, and typically moves a centre by 0.1 eV, or by 0.3 for an early metal's d and 0.7 for a metal's p."}, "notes": ["Our DFT code projects the states on free atoms' orbitals, made orthogonal by Löwdin's method, and our own script averages over energy, so counts and shares are approximate.", "A shell's centre is the mean energy of the middle 80% of its filled states, over all its element's atoms, and its marks are the means around their 10% and 90% points. Its count includes its share of the bonds, so a formally empty shell has one too.", "Energies are from the valence-band top, and states are counted down to −17 eV. A shell may have gaps between its marks, so its centre is a mean and needn't be a level. Weight in a distant band can pull a mark far out, and the centre too.", "The shares of the highest filled and the lowest empty state are means over any states that are degenerate with them. Those within 0.3 eV can differ, since a flatter band nearby can outweigh that state.", "The rest of the states lies in shells that aren't named, such as most elements' outer s, or in no orbital, as between the atoms. Most metals' empty p shells aren't projected on, so their neighbours' counts and shares take in part of that weight.", "These states are calculated without spin–orbit coupling, which would split Tl 6p.", "The remaining notes are on the crystal's structure and ground state.", "Without spin–orbit coupling, the gap in r²SCAN+rVV10 of a halide of Tl or Pb is typically about 10% too narrow.", "With spin–orbit coupling a gap in r²SCAN+rVV10 is usually too narrow, so it needn't be nearer the real one than the gap without."], "structure": {"cell": {"a": 6.244, "c": 26.684}, "sites": [["K", "3a", 0, 0, 0], ["Tl", "3b", 0, 0, 0.5], ["B", "6c", 0, 0, 0.2413], ["Cl", "6c", 0, 0, 0.1722], ["Cl", "18f", 0.0247, 0.4274, 0.932]], "relaxed_in": "r²SCAN+rVV10", "starting_structure": "a calculated one from the Alexandria database"}, "values": {"filled_shells": {"K 3p": {"electrons_per_atom": 6.0, "centre_eV": -11.49, "lower_mark_eV": -11.5, "upper_mark_eV": -11.5}, "Tl 6s": {"electrons_per_atom": 2.0, "centre_eV": -2.17, "lower_mark_eV": -3.9, "upper_mark_eV": -0.1}, "Tl 6p": {"electrons_per_atom": 0.7, "centre_eV": null, "lower_mark_eV": null, "upper_mark_eV": -0.9}, "B 2p": {"electrons_per_atom": 2.1, "centre_eV": null, "lower_mark_eV": null, "upper_mark_eV": -3.6}, "Cl 3p": {"electrons_per_atom": 5.3, "centre_eV": -1.67, "lower_mark_eV": -4.5, "upper_mark_eV": -0.2}}, "shares_within_0.3_eV_of_the_valence_band_top_percent": {"Cl 3p": 92, "Tl 6s": 8, "the rest": 1}, "shares_within_0.3_eV_of_the_conduction_band_bottom_percent": {"Tl 6p": 76, "Cl 3p": 8, "B 2p": 3, "the rest": 13}, "shares_of_the_highest_filled_state_percent": {"Cl 3p": 88, "Tl 6s": 11}, "shares_of_the_lowest_empty_state_percent": {"Tl 6p": 80, "Cl 3p": 7, "B 2p": 3, "the rest": 11}}, "ground_state": {"method": "r²SCAN+rVV10", "program": "our DFT code", "energy_above_hull_meV_per_atom": 0, "magnetic_order": "none"}, "notes_on_the_results": {"notes": ["Part of Tl 6p lies far down, among the s bands, which pull its lower mark down to −15.0 eV, and can pull its centre too, which comes out at −4.26 eV, so neither is given as a value.", "Part of B 2p lies far down, among the s bands, which pull its lower mark down to −14.2 eV, and can pull its centre too, which comes out at −7.40 eV, so neither is given as a value.", "The highest energy at which K 3p holds most of the states is −11.45 eV, and the next band begins 2.55 eV above that."]}, "run_times": {"this_property": ["Our DFT code, r²SCAN+rVV10 single point with density of states (12 atoms, 5×5×5 k-mesh, 11×11×11 k-mesh for the density of states): 15 s on 16 vCPUs (AMD EPYC)."]}}